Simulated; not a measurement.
{"series": "added O (3/2 for each (1×1) cell), on bare fcc (110) faces of the class: metal", "what_changes": "the material, and with it the slab's cell and thickness", "about": "These values are gathered from the members' own records, and the series may have further members that aren't given here. A pair of members is compared in the methods that have both. The methods disagree on it if two put it in opposite orders, each by more than any stated margin, and it's otherwise too close to tell if one is within that margin. Signs are counted likewise. A percentage is null where the mean size is within the margin. Agreement between methods doesn't show that they're right.", "quantities": [{"quantity": "the mean energy of 1/2 O₂(g) → O(surface), in eV", "methods_and_checks": ["r²SCAN+rVV10, on the lowest structures that a search on learned potentials and DFT's relaxations found. A mean or a change counts from the starting surface. RPBE and rev-vdW-DF2 are single points on the r²SCAN+rVV10 structures and lattice, and of those only rev-vdW-DF2 has dispersion. The cell keeps the untreated lattice, so a modified layer can be strained. Energies have no zero-point, thermal or spin–orbit terms, and none is a barrier. Against measurements, r²SCAN+rVV10 overbound atoms on metals by a mean 12% of their bonds (28% for halogens), where RPBE erred by 5%, and its shifts of levels were off by 38%. Both missed our marks."], "members": [{"member": "bare Al(110), at 13.3 per nm²", "note": "Back bonds broken in the cell: 44. Added atoms that lie beneath a neighbour: 5. Atoms other than H, N, O, S and halogens that lie over 1.2 Å from the starting places that they best match: 10 Al (up to 3.0 Å; 5 lifted by over 1.5 Å, and at most 2.6). With so many moved, another matching of the atoms could give far fewer broken and new bonds. New bonds among the surface's own atoms: 5 Al–Al.", "r²SCAN+rVV10": -4.93, "RPBE": -4.25, "rev-vdW-DF2": -4.78}, {"member": "bare Cu(110), at 16.7 per nm²", "note": "Back bonds broken in the cell: 46. Added atoms that lie beneath a neighbour: 8. Atoms other than H, N, O, S and halogens that lie over 1.2 Å from the starting places that they best match: 10 Cu (up to 2.4 Å; 4 lifted by over 1.5 Å, and at most 2.0). With so many moved, another matching of the atoms could give far fewer broken and new bonds. New bonds among the surface's own atoms: 8 Cu–Cu. Its own record lists a doubt.", "r²SCAN+rVV10": -1.64, "RPBE": -1.0, "rev-vdW-DF2": -1.49}], "agreement": {"margin": 0.03, "all methods": {"on_each_member's_sign": {"agree": 2, "disagree": 0}, "on_each_pair's_order": {"agree": 1, "disagree": 0}}, "RPBE against r²SCAN+rVV10": {"on_each_member's_sign": {"agree": 2, "disagree": 0}, "on_each_pair's_order": {"agree": 1, "disagree": 0}, "mean_difference": 0.66, "mean_absolute_difference_as_percent_of_the_mean_size": 20.1, "mean_absolute_difference_in_changes_between_members_as_percent_of_their_mean_size": 1.2}, "rev-vdW-DF2 against r²SCAN+rVV10": {"on_each_member's_sign": {"agree": 2, "disagree": 0}, "on_each_pair's_order": {"agree": 1, "disagree": 0}, "mean_difference": 0.15, "mean_absolute_difference_as_percent_of_the_mean_size": 4.6, "mean_absolute_difference_in_changes_between_members_as_percent_of_their_mean_size": 0.0}}}, {"quantity": "the change of the work function, in eV", "methods_and_checks": ["r²SCAN+rVV10, on the lowest structures that a search on learned potentials and DFT's relaxations found. A mean or a change counts from the starting surface. RPBE and rev-vdW-DF2 are single points on the r²SCAN+rVV10 structures and lattice, and of those only rev-vdW-DF2 has dispersion. The cell keeps the untreated lattice, so a modified layer can be strained. Energies have no zero-point, thermal or spin–orbit terms, and none is a barrier. Against measurements, r²SCAN+rVV10 overbound atoms on metals by a mean 12% of their bonds (28% for halogens), where RPBE erred by 5%, and its shifts of levels were off by 38%. Both missed our marks. A rebuilt layer's shift of levels depends on the structure that its search ended in, which all the methods share. In 76 such layers a second search moved it by a mean 22% (0.24 eV) in r²SCAN+rVV10, and by up to 2 eV, with a change of sign. It moved 78 plain overlayers' shifts by a mean 4%, and seven of those by 0.05 to 0.5 eV."], "members": [{"member": "bare Al(110), at 13.3 per nm²", "r²SCAN+rVV10": 0.2, "RPBE": 0.18, "rev-vdW-DF2": 0.25}, {"member": "bare Cu(110), at 16.7 per nm²", "note": "Its own record lists a doubt.", "r²SCAN+rVV10": 0.8, "RPBE": 0.64, "rev-vdW-DF2": 0.7}], "agreement": {"margin": 0.03, "all methods": {"on_each_member's_sign": {"agree": 2, "disagree": 0}, "on_each_pair's_order": {"agree": 1, "disagree": 0}}, "RPBE against r²SCAN+rVV10": {"on_each_member's_sign": {"agree": 2, "disagree": 0}, "on_each_pair's_order": {"agree": 1, "disagree": 0}, "mean_difference": -0.09, "mean_absolute_difference_as_percent_of_the_mean_size": 18.0, "mean_absolute_difference_in_changes_between_members_as_percent_of_their_mean_size": 23.3}, "rev-vdW-DF2 against r²SCAN+rVV10": {"on_each_member's_sign": {"agree": 2, "disagree": 0}, "on_each_pair's_order": {"agree": 1, "disagree": 0}, "mean_difference": -0.025, "mean_absolute_difference_as_percent_of_the_mean_size": 15.0, "mean_absolute_difference_in_changes_between_members_as_percent_of_their_mean_size": 25.0}}}]}